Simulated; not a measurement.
{"formula": "RbTl2AuO2", "space_group": "Pnnm", "property": "Bader charges", "method": {"name": "r²SCAN+rVV10, with Bader's analysis of the density", "program": "our DFT code", "known_error": "In our tests on over 100 crystals, our DFT code's and VASP's mean charges of an element differed by 0.01 e in the median, and by about 0.3 e at most, in perchlorates, where our DFT code's match a calculation with all the electrons."}, "notes": ["A Bader charge is not an oxidation state: in a salt it's usually smaller, and in an alloy it also counts how the atoms share the space.", "Our own script averages the atoms' charges, and gives any maximum of the density on a bond between two like atoms of a non-metal or metalloid to those atoms.", "The values leave out spin–orbit coupling."], "caution": "The crystal's structure or ground state is in some doubt; see the notes after the results.", "values": {"mean_charges_e": {"Rb": 0.82, "Tl": 0.57, "Au": 0.25, "O": -1.11}, "mean_basin_volumes_Å3": {"Rb": 24.8, "Tl": 30.7, "Au": 29.2, "O": 13.4}}, "structure": {"cell": {"a": 6.601, "b": 12.191, "c": 3.535}, "sites": [["Rb", "2a", 0, 0, 0], ["Tl", "4g", 0.3521, 0.2283, 0], ["Au", "2c", 0, 0.5, 0], ["O", "4g", 0.2303, 0.6079, 0]], "relaxed_in": "r²SCAN+rVV10", "starting_structure": "a calculated one, made by putting other elements into a structure from the Materials Project or the Crystallography Open Database and relaxing it with the learned potential PET-OMat"}, "ground_state": {"method": "r²SCAN+rVV10", "program": "our DFT code", "energy_above_hull_meV_per_atom": 89, "magnetic_order": "none"}, "notes_on_the_results": {"notes": ["The remaining notes are on the crystal's structure and ground state.", "In our tests on compounds of Rh, Ir, Pd, Pt or Au with oxygen or a halogen, so narrow a gap in r²SCAN+rVV10 was typically 45 to 65% narrower than HSE06's, which may itself be too wide."]}, "run_times": {"this_property": ["Our DFT code, r²SCAN+rVV10 single point with Bader charges (12 atoms, 162 k-points): 28 s on 4 vCPUs (Intel Xeon)."]}}